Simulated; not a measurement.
{"formula": "CsKTlCl3", "space_group": "P2_1/m", "property": "electric field gradients and quadrupole couplings", "method": {"name": "r²SCAN+rVV10", "program": "dft", "known_error": "In our tests on 74 crystals, 83 quadrupole couplings of various elements lay typically 10% from the measured ones, and within 25% four times in five, though small ones can be far off."}, "notes": ["The gradients are for atoms at rest. Vzz is the tensor's principal value of largest size. A coupling is the size of eQVzz/h, for the isotope's tabulated quadrupole moment Q (Stone, IAEA, INDC(NDS)-0833, 2021). A site's number counts its element's sites in the structure's order.", "Spin–orbit coupling is left out, which can move the gradients at and beside Tl. In our tests it moved some heavy elements' by next to nothing, and Bi's in Bi₂Se₃ by over half.", "We haven't compared a gradient at Tl with measurement, so the known error doesn't cover it.", "The remaining notes are on the crystal's structure and ground state.", "Without spin–orbit coupling, the gap in r²SCAN+rVV10 of a halide of Tl or Pb is typically about 10% too narrow.", "With spin–orbit coupling a gap in r²SCAN+rVV10 is usually too narrow, so it needn't be nearer the real one than the gap without."], "structure": {"cell": {"a": 7.986, "b": 4.397, "c": 12.03, "beta": 102.99}, "sites": [["Cs", "2e", 0.1581, 0.25, 0.2012], ["K", "2e", 0.735, 0.25, 0.451], ["Tl", "2e", 0.3676, 0.25, 0.8575], ["Cl", "2e", 0.0592, 0.25, 0.6556], ["Cl", "2e", 0.54, 0.25, 0.6477], ["Cl", "2e", 0.7663, 0.25, 0.0087]], "relaxed_in": "r²SCAN+rVV10", "starting_structure": "a calculated one from the Alexandria database"}, "values": {"sites": {"Cs": {"Vzz_1e21_V_per_m2": -2.24, "asymmetry": 0.01, "isotope": "133Cs", "quadrupole_coupling_size_MHz": 0.186, "highest_NQR_line_MHz": 0.04}, "K": {"Vzz_1e21_V_per_m2": -1.2, "asymmetry": 0.41, "isotope": "39K", "quadrupole_coupling_size_MHz": 1.75, "highest_NQR_line_MHz": 0.9}, "Tl": {"Vzz_1e21_V_per_m2": 8.05, "asymmetry": 0.59}, "Cl1": {"Vzz_1e21_V_per_m2": 2.31, "asymmetry": 0.32, "Vzz_axis": "along its bonds to K and Tl", "isotope": "35Cl", "quadrupole_coupling_size_MHz": 4.56, "highest_NQR_line_MHz": 2.32}, "Cl2": {"Vzz_1e21_V_per_m2": 1.17, "asymmetry": 0.72, "Vzz_axis": "along its bonds to K and Tl", "isotope": "35Cl", "quadrupole_coupling_size_MHz": 2.31, "highest_NQR_line_MHz": 1.25}, "Cl3": {"Vzz_1e21_V_per_m2": -1.5, "asymmetry": 0.22, "Vzz_axis": "towards a neighbouring Tl", "isotope": "35Cl", "quadrupole_coupling_size_MHz": 2.96, "highest_NQR_line_MHz": 1.49}}}, "ground_state": {"method": "r²SCAN+rVV10", "program": "dft", "energy_above_hull_meV_per_atom": 47, "magnetic_order": "none"}, "notes_on_the_results": {"notes": ["By Löwdin's projections, Cl1's p orbital along the axis of Vzz holds 1.84 electrons, and the two across it 1.89 each on average; Cl2's p orbital along the axis of Vzz holds 1.86 electrons, and the two across it 1.89 each on average; Cl3's p orbital along the axis of Vzz holds 1.83 electrons, and the two across it 1.80 each on average. These counts move charge from anions to cations, so they compare only between sites with like neighbours, and to about 0.03 electron. In our tests an imbalance of under 0.2 electron followed the gradient poorly."]}, "run_times": {"this_property": ["r²SCAN+rVV10 single point with electric field gradients (12 atoms, 100 k-points): 8 s on 16 vCPUs (Intel Xeon).", "r²SCAN+rVV10 single point (12 atoms, 100 k-points): 15 s on 16 vCPUs (Intel Xeon).", "Together these used 6.1 vCPU-minutes."]}}